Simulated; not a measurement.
{"formula": "Sr2LaMoO6", "space_group": "P2_1/c", "property": "electric field gradients and quadrupole couplings", "method": {"name": "r²SCAN+U (U = 2.7 eV on Mo)", "program": "dft", "known_error": "In our tests on 74 crystals, none a known magnet or with a U, 83 quadrupole couplings lay typically 10% from the measured ones, but small ones can be far off, and in four salts with nearly degenerate d orbitals Fe's Mössbauer splittings were mostly 1.6 to 3 times too large."}, "notes": ["The gradients are for atoms at rest. Vzz is the tensor's principal value of largest size. A coupling is the size of eQVzz/h, for the isotope's tabulated quadrupole moment Q (Stone, IAEA, INDC(NDS)-0833, 2021). A site's number counts its element's sites in the structure's order.", "The gradients are those of the magnetic state, whose order, uneven filling of the orbitals or slight distortion can give a site a gradient or an asymmetry that the structure's symmetry forbids. Where it makes a site's atoms differ, the largest is given. An NQR line leaves out the hyperfine field of that order, which would split it.", "The remaining notes are on the crystal's structure and ground state.", "The gap in r²SCAN+U may be too narrow, but a U on Mo or W can also open a gap in a crystal that is really a metal.", "r²SCAN+U can choose the wrong magnetic order, or give one to a crystal that really has none.", "A U can give moments to a compound with one d electron that really has none, as it does the metal SrVO₃, and VO₂, whose ions really pair."], "caution": "The crystal's structure or ground state is in some doubt; see the notes after the results.", "values": {"sites": {"Sr": {"Vzz_1e21_V_per_m2": -3.9, "asymmetry": 0.17, "isotope": "87Sr", "quadrupole_coupling_size_MHz": 28.8, "highest_NQR_line_MHz": 4.79}, "La": {"Vzz_1e21_V_per_m2": 8.84, "asymmetry": 0.57, "Vzz_axis": "at 80° to its shortest bond (to O)", "isotope": "139La", "quadrupole_coupling_size_MHz": 44.0, "highest_NQR_line_MHz": 9.12}, "Mo": {"Vzz_1e21_V_per_m2": 7.47, "asymmetry": 0.48, "isotope": "95Mo", "quadrupole_coupling_size_MHz": 3.97, "highest_NQR_line_MHz": 1.14}, "O1": {"Vzz_1e21_V_per_m2": -0.74, "asymmetry": 0.11, "isotope": "17O", "quadrupole_coupling_size_MHz": 0.457, "highest_NQR_line_MHz": 0.137}, "O2": {"Vzz_1e21_V_per_m2": -3.04, "asymmetry": 0.28, "isotope": "17O", "quadrupole_coupling_size_MHz": 1.88, "highest_NQR_line_MHz": 0.557}, "O3": {"Vzz_1e21_V_per_m2": 2.55, "asymmetry": 0.73, "isotope": "17O", "quadrupole_coupling_size_MHz": 1.58, "highest_NQR_line_MHz": 0.436}}}, "structure": {"cell": {"a": 5.903, "b": 6.074, "c": 10.156, "beta": 125.03}, "sites": [["Sr", "4e", 0.2688, 0.0461, 0.749], ["La", "2a", 0, 0, 0], ["Mo", "2d", 0.5, 0, 0.5], ["O", "4e", 0.1809, 0.0362, 0.2827], ["O", "4e", 0.281, 0.6928, 0.0503], ["O", "4e", 0.3756, 0.2311, 0.0623]], "relaxed_in": "r²SCAN+U (U = 2.7 eV on Mo)", "starting_structure": "a calculated one from the Alexandria database"}, "ground_state": {"method": "r²SCAN+U", "program": "dft", "energy_above_hull_meV_per_atom": 47, "magnetic_order": "antiferromagnetic"}, "notes_on_the_results": {"notes": ["The remaining notes are on the crystal's structure and ground state.", "The electrons with a U may settle in several states, and this is the lowest that a search found in this cell."]}, "run_times": {"this_property": ["r²SCAN+U single point with electric field gradients (40 atoms, 75 k-points, spin-polarised): 73 s on 16 vCPUs (AMD EPYC)."]}}